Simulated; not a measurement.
{"formula": "SrGa2SnO6", "space_group": "R-3", "property": "Bader charges", "method": {"name": "r²SCAN, with Bader's analysis of the density", "program": "our DFT code", "known_error": "In our tests on over 100 crystals, our DFT code's and VASP's mean charges of an element differed by 0.01 e in the median, and by about 0.3 e at most, in perchlorates, where our DFT code's match a calculation with all the electrons."}, "notes": ["A Bader charge is not an oxidation state: in a salt it's usually smaller, and in an alloy it also counts how the atoms share the space.", "Our own script averages the atoms' charges, and gives any maximum of the density on a bond between two like atoms of a non-metal or metalloid to those atoms.", "The values leave out spin–orbit coupling.", "The remaining notes are on the crystal's structure and ground state.", "The gap in r²SCAN is typically 20 to 30% too narrow, by our tests."], "values": {"mean_charges_e": {"Sr": 1.69, "Ga": 1.95, "Sn": 2.53, "O": -1.35}, "mean_basin_volumes_Å3": {"Sr": 19.3, "Ga": 7.3, "Sn": 10.1, "O": 15.5}}, "structure": {"cell": {"a": 5.214, "c": 17.738}, "sites": [["Sr", "3a", 0, 0, 0], ["Ga", "6c", 0, 0, 0.1785], ["Sn", "3b", 0, 0, 0.5], ["O", "18f", 0.0044, 0.3236, 0.8925]], "relaxed_in": "r²SCAN", "starting_structure": "a calculated one from the Open Quantum Materials Database"}, "ground_state": {"method": "r²SCAN", "program": "our DFT code", "energy_above_hull_meV_per_atom": 40, "magnetic_order": "none"}, "run_times": {"this_property": ["Our DFT code, r²SCAN single point with Bader charges (10 atoms, 245 k-points): 13 s on 4 vCPUs (AMD EPYC)."]}}